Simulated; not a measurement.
{"formula": "CdCr2S4", "space_group": "Fd-3m", "property": "relaxed structure and ground state", "method": {"name": "r²SCAN0", "program": "dft", "in_general": "The crystal is relaxed with density functional theory in a plane-wave PAW code, using r²SCAN0, a hybrid of r²SCAN with a quarter of exact exchange, with spin. DFT starts from a learned potential's guess (PET-MAD or PET-OMat) where that lies near the starting structure, and from the starting structure too where the guess goes far. A few collinear magnetic orders are tried wherever a moment survives, and the relaxation keeps the starting symmetry unless such an order lowers it. All this is at 0 K, for perfectly ordered crystals, without zero-point energy, spin–orbit coupling, a Hubbard U or long-range dispersion forces. Here r²SCAN relaxes each crystal first and searches its magnetic orders. r²SCAN0 then relaxes it again on a coarser k-mesh, and its energy is corrected to the usual mesh by the change that r²SCAN shows between the two. In HSE06, where we tested it, that leaves an error of about 2 meV per atom in an insulator, and up to 20 in a metal. Where both functionals give a crystal no moments and a gap of over 0.15 eV, and r²SCAN shows that the coarser mesh displaces its structure, that is corrected in the same way."}, "caution": "Some of these results are doubtful; see the notes after them.", "values": {"volume_Å3_per_atom": 19.36, "density_g_per_cm3": 4.22, "formation_energy_eV_per_atom": -1.146, "band_gap_eV": 3.02, "least_direct_gap_eV": 3.19, "magnetic_order": "ferromagnetic", "net_spin_moment_μB_per_formula_unit": 6.0, "largest_atomic_spin_moment_μB": 2.9}, "structure": {"origin_choice": 2, "cell": {"a": 10.272}, "sites": [["Cd", "8a", 0.125, 0.125, 0.125], ["Cr", "16d", 0.5, 0.5, 0.5], ["S", "32e", 0.2649, 0.2649, 0.2649]], "relaxed_in": "r²SCAN0", "starting_structure": "a measured one from the Crystallography Open Database", "before_relaxation": {"space_group": "Fd-3m", "origin_choice": 2, "cell": {"a": 10.217}, "sites": [["Cd", "8a", 0.125, 0.125, 0.125], ["Cr", "16d", 0.5, 0.5, 0.5], ["S", "32e", 0.2643, 0.2643, 0.2643]]}}, "measured": ["Measured at an unlisted temperature: a = 10.217 Å (Physik (Berlin) 180, 244, 1992; COD 1541138). The relaxed volume is 1.6% larger. In the measured cell, the relaxed fractional coordinates put every atom within 0.02 Å of its measured place."], "notes_on_the_results": {"notes": ["Relaxed CdCr₂S₄: space group Fd-3m, 14 atoms in the primitive cell, 19.36 Å³ per atom, 4.22 g/cm³", "Neighbours: Cd has 4 S at 2.49 Å [CdS₄ tetrahedron]. Cr has 6 S at 2.42 Å [CrS₆ octahedron, angles 83 to 97°]. S has 3 Cr at 2.42 Å and 1 Cd at 2.49 Å. The shortest Cr–Cr distance is 3.63 Å.", "Formation energy: −1.146 eV per atom, from hcp Cd (space group P6_3/mmc), antiferromagnetic bcc Cr (space group Im-3m) and orthorhombic S₈ (space group Fddd).", "Magnetism: ferromagnetic, with a net moment of 6.00 μB per formula unit (μ₀M = 0.516 T). The moments within atomic spheres, whose radii are about 0.4 of each atom's shortest bond and so grow with it, are Cr 2.90, S −0.09 μB. r²SCAN searched the magnetic orders from six collinear starts, and its best with opposed spins was then relaxed in r²SCAN0 too. In r²SCAN0 that lies 14.2 meV per Cr above parallel spins. In r²SCAN itself, the best order with opposed spins lies 12.9 meV per Cr above parallel spins.", "r²SCAN had relaxed the crystal to 19.42 Å³ per atom.", "In our tests HSE06 gave gaps of over 1 eV to several magnetic chalcogenides of V to Ni that may really be metals. So this one's gap may be false too, and its energy and structure are less sure than usual.", "Band gap (r²SCAN0): 3.02 eV, from the top of the valence bands at Γ in the majority spin to the bottom of the conduction bands at Γ in the other. The least direct gap within one spin is 3.19 eV, at Γ. On this structure r²SCAN's gap is 1.31 eV, from a point near k = (0.33, 0.33, 0) to Γ, and its least direct gap within one spin is 1.43 eV. Here k is in the reciprocal axes of the conventional cell."], "on_the_method": {"caveats": ["In our tests HSE06 gave gaps of over 1 eV to several magnetic chalcogenides of V to Ni that may really be metals. So this one's gap may be false too, and its energy and structure are less sure than usual."]}}, "run_times": {"this_calculation": ["r²SCAN single point, 13 runs: from 3 s (14 atoms, 3×3×3 k-mesh, light settings) to 53 s (14 atoms, 6×6×6 k-mesh, spin-polarised) on 4 vCPUs, summing to 4.5 min.", "r²SCAN single point, 2 runs (28 atoms, 108 k-points, spin-polarised): 20 to 25 s each on 16 vCPUs (AMD EPYC).", "r²SCAN relaxation, 2 runs (spin-polarised): 21 s (14 atoms, 4×4×4 k-mesh, 5 steps) and 78 s (28 atoms, 25 k-points, 4 steps) on 16 vCPUs (Intel Xeon).", "r²SCAN0 single point, 4 runs (spin-polarised): from 74 s (14 atoms, 32 k-points) to 5.2 min (28 atoms, 16 k-points) on 16 vCPUs (AMD EPYC), summing to 12 min.", "PBEsol+U single point, 2 runs (spin-polarised): 9 s (14 atoms, 2×2×2 k-mesh) and 18 s (28 atoms, 4 k-points) on 4 vCPUs (AMD EPYC).", "r²SCAN0 relaxation, 2 runs (spin-polarised, 4 steps): 4.2 min (14 atoms, 32 k-points) and 9.2 min (28 atoms, 16 k-points) on 16 vCPUs (AMD EPYC).", "r²SCAN single point with band energies (14 atoms, 5×5×5 k-mesh, bands at 22 k-points, spin-polarised): 13 s on 16 vCPUs (Intel Xeon).", "r²SCAN single point with band energies (14 atoms, 5×5×5 k-mesh, bands at 9 k-points, spin-polarised): 21 s on 4 vCPUs (AMD EPYC).", "r²SCAN0 single point with band energies (14 atoms, 3×3×3 k-mesh, bands at 3 k-points, spin-polarised): 3.0 min on 16 vCPUs (Intel Xeon).", "Together these used 8.7 vCPU-hours."]}}